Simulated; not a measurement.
{"formula": "Ti5Ga2Al", "space_group": "I4/mmm", "property": "Bader charges", "method": {"name": "r²SCAN, with Bader's analysis of the density", "program": "our DFT code", "known_error": "In our tests on over 100 crystals, our DFT code's and VASP's mean charges of an element differed by 0.01 e in the median, and by about 0.3 e at most, in perchlorates, where our DFT code's match a calculation with all the electrons."}, "notes": ["Sites are numbered by element in the order of the structure's list, and are given only where an element's atoms differ by 0.05 e or more.", "A Bader charge is not an oxidation state: in a salt it's usually smaller, and in an alloy it also counts how the atoms share the space.", "Our own script averages the atoms' charges, and gives any maximum of the density on a bond between two like atoms of a non-metal or metalloid to those atoms.", "Electrons between the atoms, as in an electride, count as an atom's unless the density has a maximum there."], "values": {"mean_charges_e": {"Ti": 0.65, "Ga": -1.03, "Al": -1.17}, "charges_of_unlike_sites_e": {"Ti1": 0.54, "Ti2": 0.67}, "mean_basin_volumes_Å3": {"Ti": 13.6, "Ga": 19.5, "Al": 21.4}}, "structure": {"cell": {"a": 4.005, "c": 16.011}, "sites": [["Ti", "2a", 0, 0, 0], ["Ti", "8g", 0, 0.5, 0.1289], ["Ga", "4e", 0, 0, 0.2496], ["Al", "2b", 0, 0, 0.5]], "relaxed_in": "r²SCAN", "starting_structure": "a calculated one from the Alexandria database"}, "ground_state": {"method": "r²SCAN", "program": "our DFT code", "energy_above_hull_meV_per_atom": 64, "magnetic_order": "none"}, "run_times": {"this_property": ["Our DFT code, r²SCAN single point with Bader charges (8 atoms, 675 k-points): 24 s on 4 vCPUs (AMD EPYC)."]}}